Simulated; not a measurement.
{"what": "The passage of one Ca atom through monolayer 1H-MoS₂ with no defect.", "series": ["Metals through monolayer 1H-MoS₂ with no defect (the metal changes)", "Ca through openings in monolayer 1H-MoS₂ (the opening changes)", "Ca through sheets with no defect (the sheet changes)"], "method": "Plane-wave PAW DFT in our DFT code, with a smooth cutoff about 450 eV, Gaussian smearing of 0.01 eV, a dipole correction and a search for lower electronic states at each minimum and top. Structures, and every value that names no other method, are from r²SCAN+rVV10 on Γ alone, at its own lattice constant. The values of HSE06+rVV10, rev-vdW-DF2, RPBE are single points at those structures, and not their own minima or saddles. HSE06's rVV10 has our DFT code's own fitted damping. RPBE has no dispersion. Each value under energies includes the change that r²SCAN+rVV10 gave on a Γ-centred 3×3 k-mesh. The periodic cell is neutral, with one guest, and the sheet free-standing, with no substrate, metal film or field. Energies are static, with no zero-point or thermal terms, and with collinear spin and no spin–orbit coupling.", "search": "The learned potential PET-MAD-S 1.6 proposed the structures: it dropped the atom on up to ten spots of each face (or of one, where they're alike) and put it at 16 random places in the sheet, all within 2.4 Å of the cell's middle, and relaxed 11 ways through, of which 2 had their minima relaxed in DFT. The minima and tops given here were then relaxed in r²SCAN+rVV10, with every atom free and the cell fixed, the tops by a climbing elastic band. The atom was also dropped on any of the usual sites that those lacked in r²SCAN+rVV10 itself. The path is the lowest over all those hops, which may be joined through copies by symmetry. Hops that looked far lower than the highest weren't climbed. No path was tried on which the atom stays behind in place of one of the sheet's, so a lower route may exist. The landings and the path were chosen on the coarser k-mesh. In choosing the deepest minimum, three more within 0.15 eV of the lowest were also compared on the finer one.", "lab_check": "The barriers are unchecked, as we found no measured one for a metal's passage through a known opening. Against related measurements, mostly on supported sheets or bulk crystals, r²SCAN+rVV10 missed two of our marks. Taking a top under the free atom's energy plus 0.3 eV as passable, it gave 4 of 5 reported outcomes (3 of them inferred with DFT's help), but not the only one that was blocked, Au at bilayer silica. For K on graphene it gave a binding 46% (0.46 eV) stronger, and a height just over 7% lower, than those on graphite, against marks of 25% and 7%. It met our marks on 6 bond lengths in graphene's holes (1.2% off on average; 4 are EXAFS fits of N-doped carbon powders) and on adatoms' sites and magnetism (5 of 6 right, but not Co's site).", "known_errors": "The search can miss a lower path or minimum. A second one, with other random starts and twice the effort, moved 5 of 58 random cases' barriers by over 0.1 eV: one down by 0.4 eV (53%), and four up by 8 to 14%. Another learned potential led DFT to a barrier over 0.1 eV lower in 2 of 27 (by 4 to 5%), and to such a deeper minimum in 1 of 28 (by 7% of its binding). Cells about twice as large moved 10 barriers by 0.05 eV on average (1.5% of their mean, but 45% of the smallest), and their binding energies by up to 7%, though the cases that depend most on the k-mesh weren't among them. In 4 cases VASP, on the same structures, differed by up to 0.02 eV in the barrier (at most 8%) and up to 0.13 eV in the binding energy (29% of that one).", "definitions": "A minimum counts if the guest has pulled none of the sheet's atoms from its place, or else only where no other was found. A landing is the lowest such one that an atom dropped from that side relaxed into, which can lie within the sheet, or at which the proposed paths stopped at over 2.1 Å from the middle on that side, if the way from there has the same top. A barrier is the path's top over that landing, so it leaves out the energy to get away again afterwards. The binding energy is the free atom's and the empty sheet's, less that of the deepest minimum that counts, which needn't lie on the path. A height is over the sheet's middle plane, as that lies about the atom. The solid metal is fcc Ca.", "empty_sheet": {"cell": "Mo27S54", "unstrained_lattice_constant_A": 3.172, "faces_are_alike": true, "widest_straight_channel_radius_to_the_nuclei_A": 1.83, "cell_moment_muB": {"r²SCAN+rVV10": 0.0, "HSE06+rVV10": 0.0, "rev-vdW-DF2": 0.0, "RPBE": 0.0}, "highest_filled_and_lowest_empty_level_from_the_upper_vacuum_eV": {"r²SCAN+rVV10": [-6.17, -4.39], "HSE06+rVV10": [-6.45, -4.27]}}, "free_atom_moment_muB": {"r²SCAN+rVV10": 0.0, "HSE06+rVV10": 0.0, "rev-vdW-DF2": 0.0, "RPBE": 0.0}, "outcome": "In r²SCAN+rVV10 the cell's moment is 2 μB at the upper landing and 0 at the top, so the barrier assumes that the spin changes freely on the way.", "energies": {"barrier_from_above_eV": {"r²SCAN+rVV10": 6.45, "HSE06+rVV10": 6.12, "rev-vdW-DF2": 6.24, "RPBE": 6.6}, "binding_energy_eV": {"r²SCAN+rVV10": 1.76, "HSE06+rVV10": 1.55, "rev-vdW-DF2": 1.35, "RPBE": 0.75}, "top_over_the_free_atom_eV": {"r²SCAN+rVV10": 4.69, "HSE06+rVV10": 4.58, "rev-vdW-DF2": 4.89, "RPBE": 5.85}, "deepest_minimum_over_the_solid_metal_eV": {"r²SCAN+rVV10": 0.47}, "top_over_the_solid_metal_eV": {"r²SCAN+rVV10": 6.92}}, "agreement": {"barrier_from_above": "The 4 functionals span 0.48 eV (7% of r²SCAN+rVV10's value), and agree on the sign.", "binding_energy": "The 4 functionals span 1.01 eV (57% of r²SCAN+rVV10's value), and agree on the sign.", "top_over_the_free_atom": "The 4 functionals span 1.27 eV (27% of r²SCAN+rVV10's value), and agree on the sign."}, "rates": {"about": "log₁₀ of the passages a second of an atom at the upper landing, by Arrhenius's law with an assumed, and not calculated, attempt frequency of 10¹³ per second. It leaves out getting away on the far side, and the atom's leaving by easier ways.", "at_100_C": {"r²SCAN+rVV10": -74.1, "HSE06+rVV10": -69.7, "rev-vdW-DF2": -71.3, "RPBE": -76.1, "spread_in_decades": 6.5}, "at_400_C": {"r²SCAN+rVV10": -35.3, "HSE06+rVV10": -32.8, "rev-vdW-DF2": -33.7, "RPBE": -36.4, "spread_in_decades": 3.6}}, "landing_from_above": {"height_A": 3.49, "nearest_neighbours_A": {"S": [2.71, 2.71, 2.71], "Mo": [3.48]}, "guest_hirshfeld_moment_muB": 0.4, "guest_bader_charge_e": 1.26, "largest_move_of_a_sheet_atom_A": 0.05, "cell_moment_muB": {"r²SCAN+rVV10": 2.0, "HSE06+rVV10": 2.0, "rev-vdW-DF2": 2.0, "RPBE": 2.0}, "about_the_moments": "On the finer k-mesh r²SCAN+rVV10 gives the cell 1.56 μB, so these moments, and the splitting of any levels, come partly from the coarser one.", "highest_filled_and_lowest_empty_level_from_the_upper_vacuum_eV": {"r²SCAN+rVV10": [-3.74, -3.67], "HSE06+rVV10": [-3.79, -3.56]}}, "top_of_the_path": {"height_A": -0.0, "nearest_neighbours_A": {"Mo": [2.31, 2.86, 2.86, 3.32, 3.32], "S": [2.44, 2.44, 2.92, 2.92, 2.92, 2.92]}, "guest_hirshfeld_moment_muB": 0.0, "guest_bader_charge_e": 1.19, "sheet_bonds_opened": ["Mo–S from 2.40 to 4.38 Å", "Mo–S from 2.40 to 4.38 Å"], "sheet_bonds_made": ["Mo–S from 3.98 to 2.46 Å", "Mo–S from 3.98 to 2.46 Å"], "largest_move_of_a_sheet_atom_A": 1.66, "cell_moment_muB": {"r²SCAN+rVV10": 0.0, "HSE06+rVV10": 0.0, "rev-vdW-DF2": 0.0, "RPBE": 0.0}, "highest_filled_and_lowest_empty_level_from_the_upper_vacuum_eV": {"r²SCAN+rVV10": [-5.67, -4.98], "HSE06+rVV10": [-5.97, -4.85]}, "energy_of_bending_the_sheet_alone_eV": 7.93}, "path": {"about": "From above to below, in r²SCAN+rVV10, without the finer mesh. Energies count from the landing from above, and the images' include the smearing's entropy.", "steps": [{"minimum_eV": 0.0, "height_A": 3.49, "nearest_neighbours_A": {"S": [2.71, 2.71, 2.71], "Mo": [3.48]}}, {"hop": "climbed", "top_eV": 6.54, "images_height_A": [3.49, 3.01, 1.97, 0.99, -0.0, -0.94, -2.03, -2.98, -3.49], "images_eV": [0.0, 0.98, 4.09, 6.07, 6.54, 6.12, 3.95, 1.05, 0.0], "images_cell_moment_muB": [2.0, 2.0, 0.0, 0.0, 0.0, 0.0, 0.0, 2.0, 2.0]}, {"minimum_eV": 0.0, "height_A": -3.49, "nearest_neighbours_A": {"S": [2.71, 2.71, 2.71], "Mo": [3.48]}}], "higher_paths_tops_eV": [8.46]}, "structures": {"about": "Cartesian positions in Å, from r²SCAN+rVV10, of the guest and of 24 of the sheet's atoms about its way.", "cell": [[14.276, 8.242, 0.0], [-14.276, 8.242, 0.0], [0.0, 0.0, 17.0]], "empty": ["Mo 3.17 1.83 0.00", "S -3.17 3.66 1.56", "S -3.17 3.66 -1.56", "Mo 0.00 1.83 0.00", "S 1.59 0.92 1.56", "S 1.59 0.92 -1.56", "Mo -1.59 4.58 0.00", "S 0.00 3.66 1.56", "S 0.00 3.66 -1.56", "Mo 1.59 4.58 0.00", "Mo 0.00 -3.66 0.00", "Mo -1.59 -0.92 0.00", "S 0.00 -1.83 1.56", "S 0.00 -1.83 -1.56", "Mo 1.59 -0.92 0.00", "S 3.17 -1.83 1.56", "S 3.17 -1.83 -1.56", "S -3.17 -1.83 1.56", "S -3.17 -1.83 -1.56", "S -4.76 0.92 1.56", "S -4.76 0.92 -1.56", "Mo -3.17 1.83 0.00", "S -1.59 0.92 1.56", "S -1.59 0.92 -1.56"], "landing_from_above": ["Ca 0.00 1.83 3.52", "Mo 3.19 1.85 0.01", "S -3.20 3.68 1.57", "S -3.18 3.67 -1.55", "Mo 0.00 1.83 0.04", "S 1.63 0.89 1.57", "S 1.58 0.92 -1.52", "Mo -1.62 4.59 0.01", "S 0.00 3.71 1.57", "S 0.00 3.66 -1.52", "Mo 1.62 4.59 0.01", "Mo 0.00 -3.67 0.00", "Mo -1.58 -0.95 0.01", "S 0.00 -1.86 1.57", "S 0.00 -1.84 -1.55", "Mo 1.58 -0.95 0.01", "S 3.18 -1.85 1.55", "S 3.17 -1.83 -1.55", "S -3.18 -1.85 1.55", "S -3.17 -1.83 -1.55", "S -4.78 0.91 1.55", "S -4.76 0.92 -1.55", "Mo -3.19 1.85 0.01", "S -1.63 0.89 1.57", "S -1.58 0.92 -1.52"], "top_of_the_path": ["Ca -0.56 1.51 0.00", "Mo 3.59 1.58 0.00", "S -3.17 3.60 1.53", "S -3.17 3.60 -1.53", "Mo 1.43 2.66 0.00", "S 1.81 0.85 1.57", "S 1.81 0.85 -1.57", "Mo -1.62 4.65 0.00", "S 0.06 3.89 1.57", "S 0.06 3.89 -1.57", "Mo 1.58 5.07 0.00", "Mo -0.03 -3.63 0.00", "Mo -1.79 -1.08 0.00", "S -0.05 -1.80 1.53", "S -0.05 -1.80 -1.53", "Mo 1.63 -0.98 0.00", "S 3.22 -1.87 1.56", "S 3.22 -1.87 -1.56", "S -3.33 -1.95 1.57", "S -3.33 -1.95 -1.57", "S -4.94 0.83 1.57", "S -4.94 0.83 -1.57", "Mo -3.41 1.74 0.00", "S -2.05 0.65 1.74", "S -2.05 0.65 -1.74"]}, "run_times": ["relaxation with r²SCAN+rVV10 in our DFT code (3 atoms): 6 s on 8 vCPUs (AMD EPYC).", "starting structures, relaxed by the learned potential PET-MAD-S 1.6 (81 atoms): 48 s on 4 vCPUs (AMD EPYC).", "r²SCAN+rVV10 relaxations in our DFT code, with searches for lower electronic states, 9 runs (81 to 82 atoms): 88 to 1,424 s each on 16 vCPUs (AMD EPYC, Intel Xeon).", "a search for resting places and paths, by the learned potential PET-MAD-S 1.6 (82 atoms): 2,319 s on 8 vCPUs (AMD EPYC).", "r²SCAN+rVV10 climbing elastic band in our DFT code, with a search for lower electronic states at its top, 2 runs (82 atoms): 1,959 to 2,405 s each on 16 vCPUs (AMD EPYC).", "single points in our DFT code, with searches for lower electronic states, by r²SCAN+rVV10, rev-vdW-DF2, RPBE, 7 runs (1 to 82 atoms): 50 to 4,131 s each on 16 vCPUs (AMD EPYC, AMD EPYC 9755, Intel Xeon, Intel Xeon 6975P-C).", "HSE06+rVV10 single point in our DFT code, started from r²SCAN+rVV10's, with searches for lower electronic states, 3 runs (81 to 82 atoms): 47 to 83 s each on one H200.", "single points in our DFT code, with searches for lower electronic states, by r²SCAN+rVV10 (81 atoms): 118 s on 16 vCPUs (AMD EPYC).", "HSE06+rVV10 single point in our DFT code, started from r²SCAN+rVV10's, with searches for lower electronic states (1 atoms): 21 s on one H100.", "r²SCAN+rVV10 relaxation of the solid metal in our DFT code (1 atoms): 23 s on 8 vCPUs (AMD EPYC)."]}